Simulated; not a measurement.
{"material": "amorphous ZrO₂ on Si", "family": "amorphous insulators on silicon, germanium and other cubic channels", "design": {"channel": "Si", "host": "Zr", "guest": null, "share": 0.1, "nitrogen": 0}, "what": "one periodic stack of amorphous ZrO₂ and Si(001), with two interfaces", "formula": "Zr37O90Si88", "method": "A stack is periodic, with two abrupt interfaces on Si(001), and has no native oxide, interlayer, hydrogen or fixed charge. The insulator has just enough extra anions to take the electrons of the faces' cut bonds. The insulator was melted and quenched between the faces by the learned potential PET-MAD, with every mass set to 25 u, under restraints that keep the channel whole, its back bonds free of anions, the anions apart and the film unpolarised. Then r²SCAN relaxed it for up to about eight steps at one k-point, with the channel's inner planes held, and lined up the two sides by the potentials at their atoms. The insulator's edges are medians over 6 cells of the glass alone, which PET-MAD quenched and r²SCAN relaxed. They are from PBE0 with 1/ε∞ of exact exchange, in one snapshot of PET-MAD's zero-point and 300 K vibrations. The channel's edges are HSE06's at r²SCAN's lattice, with the valence edge raised as spin–orbit coupling raises r²SCAN's. The code is our DFT code, but for the channel's lattice and spin–orbit shift and the glass's ε∞, which are VASP's.", "check_against_measurements": {"summary": "This method failed its check, against internal photoemission from one group on 12 channels and photoemission from seven groups on silicon. Between channels, a change in the insulator's conduction edge over the channel's valence edge was 0.68 eV off (root mean square), where 0.5 was allowed and predicting no change gives 0.70. A change of insulator was 0.69 eV off for electrons, against 0.64, and 0.87 for holes, against 0.92. Without silica, both were about twice as far off as predicting no change. Against internal photoemission, the conduction edges of insulators other than silica lay 0.5 eV too low on silicon, on average, and 0.5 eV too high on germanium. Barriers for holes were 0.7 eV too high on average, and Al₂O₃'s and HfO₂'s on silicon 0.9 to 2.3 eV too high. Nine of the alloy channels weren't compared, SiGe among them. The channel's gap, which the barrier for electrons subtracts, is unchecked, as are the density, the permittivity and the bonds.", "properties": {}}, "caveats": ["The potential feels no long-range field, and it sets where the ions near the interface end up, and so the interface's dipole. Melting eight pairs again in r²SCAN moved their mean barriers by up to 0.7 eV, and the standard errors leave that out.", "A stack has a gap if r²SCAN gives it over 0.3 eV at its one k-point. The others are averaged in, and the mean is unsound if they are the majority.", "By our own rule, a cell is partly crystallised if its cations' strongest Bragg peak is over half a perfect crystal's. Glassy ones have 0.15 to 0.4 of it, and some lie between.", "The hybrid's gaps of these glasses can miss those of real films by about 2 eV either way. Silica's is 9.9 eV against a measured 8.9 (Afanas'ev and Stesmans, 2000)."], "why_null": "On silicon, melts by this potential put the conduction edges of Al₂O₃, AlN and ZrO₂ 0.9 to 1.7 eV below those from internal photoemission, so such melts' barriers are left null where the cations are mostly Al or mostly Zr.", "against_photoemission": "In this design's mean, the insulator's conduction edge over the channel's valence edge is 0.84 eV below the median of 3 series of measurements (whose values span 1.0 eV), and the barrier for holes is 0.49 eV above the median of 3 series of measurements (whose values span 0.6 eV).", "this_stack": {"electron_barrier_ev": null, "hole_barrier_ev": null, "r2scan_gap_at_one_k_point_ev": 1.267}, "mean_of_all_stacks": {"electron_barrier_ev": null, "hole_barrier_ev": null, "percent_with_a_gap": 100.0}, "partly_crystallised": false, "strongest_bragg_peak_of_the_cations": 0.3, "mean_atom_of_the_channel_faces": {"bonds_to_insulator_anions": 2.0, "bonds_to_insulator_cations": 0.0, "bonds_along_the_face": 0.0, "share_with_under_four_bonds": 0.0}, "largest_force_left_ev_angstrom": 0.09, "quench_ps": 13.8, "structure_from_learned_potential": {"lattice_angstrom": [[10.88, 0.0, 0.0], [0.0, 10.88, 0.0], [0.0, 0.0, 30.335]], "sites_fractional": [["Si", 0.0208, 0.0205, 0.4476], ["Si", 0.2236, 0.2326, 0.4547], ["Si", 0.0025, 0.5089, 0.4445], ["Si", 0.2241, 0.7256, 0.4464], ["Si", 0.5315, 0.02, 0.4546], ["Si", 0.7205, 0.2386, 0.4427], ["Si", 0.5135, 0.5253, 0.4493], ["Si", 0.7286, 0.7272, 0.4495], ["Si", 0.1222, 0.3679, 0.4044], ["Si", 0.3747, 0.1233, 0.411], ["Si", 0.1229, 0.8751, 0.4034], ["Si", 0.373, 0.6267, 0.4031], ["Si", 0.6081, 0.3765, 0.4015], ["Si", 0.8718, 0.125, 0.4043], ["Si", 0.6264, 0.877, 0.406], ["Si", 0.8673, 0.6246, 0.4024], ["Si", 0.9971, 0.2479, 0.3587], ["Si", 0.2539, 0.0006, 0.361], ["Si", 0.9973, 0.7497, 0.3587], ["Si", 0.2486, 0.4969, 0.3595], ["Si", 0.4894, 0.2448, 0.3594], ["Si", 0.7506, 0.9976, 0.3593], ["Si", 0.4998, 0.7533, 0.3596], ["Si", 0.7449, 0.496, 0.3584], ["Si", 0.125, 0.125, 0.3138], ["Si", 0.375, 0.375, 0.3138], ["Si", 0.125, 0.625, 0.3138], ["Si", 0.375, 0.875, 0.3138], ["Si", 0.625, 0.125, 0.3138], ["Si", 0.875, 0.375, 0.3138], ["Si", 0.625, 0.625, 0.3138], ["Si", 0.875, 0.875, 0.3138], ["Si", 0.0, 0.0, 0.269], ["Si", 0.25, 0.25, 0.269], ["Si", 0.0, 0.5, 0.269], ["Si", 0.25, 0.75, 0.269], ["Si", 0.5, 0.0, 0.269], ["Si", 0.75, 0.25, 0.269], ["Si", 0.5, 0.5, 0.269], ["Si", 0.75, 0.75, 0.269], ["Si", 0.125, 0.375, 0.2242], ["Si", 0.375, 0.125, 0.2242], ["Si", 0.125, 0.875, 0.2242], ["Si", 0.375, 0.625, 0.2242], ["Si", 0.625, 0.375, 0.2242], ["Si", 0.875, 0.125, 0.2242], ["Si", 0.625, 0.875, 0.2242], ["Si", 0.875, 0.625, 0.2242], ["Si", 0.0, 0.25, 0.1793], ["Si", 0.25, 0.0, 0.1793], ["Si", 0.0, 0.75, 0.1793], ["Si", 0.25, 0.5, 0.1793], ["Si", 0.5, 0.25, 0.1793], ["Si", 0.75, 0.0, 0.1793], ["Si", 0.5, 0.75, 0.1793], ["Si", 0.75, 0.5, 0.1793], ["Si", 0.125, 0.125, 0.1345], ["Si", 0.375, 0.375, 0.1345], ["Si", 0.125, 0.625, 0.1345], ["Si", 0.375, 0.875, 0.1345], ["Si", 0.625, 0.125, 0.1345], ["Si", 0.875, 0.375, 0.1345], ["Si", 0.625, 0.625, 0.1345], ["Si", 0.875, 0.875, 0.1345], ["Si", 0.0029, 0.0006, 0.0905], ["Si", 0.2545, 0.2428, 0.0884], ["Si", 0.0047, 0.4998, 0.0907], ["Si", 0.2512, 0.7469, 0.0892], ["Si", 0.5036, 0.9997, 0.0859], ["Si", 0.7442, 0.2518, 0.0893], ["Si", 0.5008, 0.5028, 0.0889], ["Si", 0.7504, 0.7479, 0.0878], ["Si", 0.1244, 0.3686, 0.0468], ["Si", 0.3797, 0.1259, 0.0383], ["Si", 0.1295, 0.8767, 0.0459], ["Si", 0.3796, 0.6274, 0.0423], ["Si", 0.6267, 0.3838, 0.0426], ["Si", 0.8729, 0.1236, 0.0479], ["Si", 0.6283, 0.87, 0.0393], ["Si", 0.8889, 0.628, 0.0451], ["Si", 0.9753, 0.265, 0.0032], ["Si", 0.2716, 0.9692, 0.9978], ["Si", 0.9908, 0.7756, 0.9986], ["Si", 0.2625, 0.481, 0.0039], ["Si", 0.4842, 0.283, 0.9956], ["Si", 0.782, 0.9797, 0.9998], ["Si", 0.4845, 0.7637, 0.9916], ["Si", 0.7863, 0.4851, 0.0015], ["O", 0.6656, 0.2696, 0.6244], ["O", 0.0781, 0.6411, 0.7635], ["O", 0.6062, 0.7821, 0.8627], ["O", 0.0135, 0.7114, 0.5508], ["O", 0.1642, 0.3587, 0.8013], ["O", 0.4082, 0.3573, 0.5784], ["Zr", 0.532, 0.4182, 0.8287], ["O", 0.5161, 0.6299, 0.7162], ["O", 0.534, 0.0399, 0.892], ["Zr", 0.7666, 0.121, 0.5989], ["Zr", 0.6655, 0.9701, 0.7314], ["O", 0.9778, 0.9552, 0.4934], ["Zr", 0.4471, 0.683, 0.8778], ["O", 0.7805, 0.7663, 0.498], ["O", 0.3223, 0.5479, 0.8907], ["O", 0.2659, 0.4347, 0.7104], ["Zr", 0.4774, 0.2232, 0.6165], ["O", 0.9222, 0.9189, 0.6043], ["O", 0.2958, 0.6131, 0.5697], ["O", 0.5793, 0.5277, 0.8833], ["Zr", 0.38, 0.9871, 0.7504], ["O", 0.8097, 0.2768, 0.8811], ["O", 0.3676, 0.3818, 0.9799], ["Zr", 0.7585, 0.2098, 0.811], ["O", 0.1469, 0.3332, 0.6384], ["O", 0.1192, 0.6342, 0.643], ["O", 0.7438, 0.8747, 0.7921], ["O", 0.7038, 0.3844, 0.7983], ["O", 0.4326, 0.2822, 0.6774], ["Zr", 0.0823, 0.041, 0.6127], ["O", 0.054, 0.73, 0.9533], ["O", 0.853, 0.7535, 0.871], ["O", 0.8811, 0.873, 0.9853], ["O", 0.9584, 0.4661, 0.6996], ["O", 0.7518, 0.0481, 0.8558], ["Zr", 0.5937, 0.9513, 0.8325], ["O", 0.39, 0.7748, 0.6536], ["O", 0.5219, 0.8635, 0.772], ["O", 0.4703, 0.3895, 0.7675], ["O", 0.8283, 0.2415, 0.7426], ["O", 0.6299, 0.133, 0.4642], ["Zr", 0.9364, 0.6382, 0.8168], ["O", 0.8264, 0.2265, 0.5538], ["Zr", 0.0368, 0.4759, 0.6361], ["Zr", 0.112, 0.4589, 0.7498], ["O", 0.5593, 0.0727, 0.59], ["O", 0.7521, 0.5648, 0.9581], ["O", 0.2489, 0.7405, 0.4982], ["Zr", 0.2484, 0.7387, 0.617], ["O", 0.7741, 0.336, 0.478], ["Zr", 0.4782, 0.5418, 0.5617], ["O", 0.113, 0.4503, 0.5672], ["Zr", 0.2163, 0.2928, 0.5694], ["O", 0.9176, 0.1507, 0.6379], ["Zr", 0.8068, 0.4349, 0.7429], ["Zr", 0.9588, 0.3747, 0.8581], ["O", 0.5257, 0.5334, 0.6328], ["Zr", 0.1293, 0.1808, 0.7914], ["O", 0.6688, 0.4356, 0.6981], ["Zr", 0.4595, 0.4498, 0.7095], ["O", 0.5572, 0.2533, 0.9503], ["O", 0.7589, 0.6466, 0.6422], ["Zr", 0.4006, 0.151, 0.865], ["O", 0.7806, 0.6146, 0.7719], ["Zr", 0.2429, 0.2352, 0.6856], ["O", 0.8768, 0.3708, 0.9858], ["Zr", 0.2736, 0.3767, 0.9122], ["O", 0.253, 0.2904, 0.5026], ["Zr", 0.135, 0.6026, 0.5272], ["Zr", 0.8289, 0.8225, 0.6574], ["Zr", 0.5626, 0.7204, 0.6527], ["O", 0.5296, 0.7239, 0.5743], ["Zr", 0.1224, 0.1132, 0.9123], ["O", 0.8351, 0.5238, 0.8644], ["O", 0.2979, 0.1636, 0.6189], ["O", 0.6605, 0.8696, 0.6248], ["O", 0.1928, 0.517, 0.9574], ["O", 0.2797, 0.145, 0.747], ["O", 0.1863, 0.8966, 0.5981], ["O", 0.0032, 0.9984, 0.8851], ["O", 0.6668, 0.4725, 0.5614], ["O", 0.0292, 0.19, 0.9623], ["O", 0.1996, 0.9936, 0.9525], ["Zr", 0.7075, 0.4642, 0.6318], ["O", 0.4973, 0.6116, 0.8114], ["O", 0.25, 0.8664, 0.7393], ["O", 0.3779, 0.3381, 0.8576], ["O", 0.0657, 0.5759, 0.8623], ["O", 0.2113, 0.1172, 0.8468], ["O", 0.52, 0.7109, 0.9429], ["O", 0.7487, 0.9719, 0.5496], ["O", 0.1045, 0.3215, 0.895], ["O", 0.5846, 0.2382, 0.8505], ["O", 0.8087, 0.0003, 0.6913], ["O", 0.0225, 0.0286, 0.757], ["Zr", 0.8881, 0.9169, 0.8468], ["O", 0.8784, 0.4434, 0.603], ["Zr", 0.0757, 0.8347, 0.7469], ["O", 0.4218, 0.0259, 0.8156], ["Zr", 0.7238, 0.6313, 0.8992], ["O", 0.9793, 0.8101, 0.6933], ["O", 0.3764, 0.8667, 0.9856], ["O", 0.5063, 0.9509, 0.5013], ["O", 0.0983, 0.157, 0.5644], ["O", 0.1212, 0.1237, 0.4613], ["Zr", 0.5813, 0.906, 0.5608], ["Zr", 0.6762, 0.1642, 0.9102], ["Zr", 0.8264, 0.3996, 0.5358], ["O", 0.9548, 0.2147, 0.8196], ["O", 0.4578, 0.4981, 0.4979], ["O", 0.1175, 0.6097, 0.4554], ["O", 0.1236, 0.0825, 0.6754], ["O", 0.2896, 0.7771, 0.8835], ["O", 0.6439, 0.0918, 0.7808], ["O", 0.7431, 0.0518, 0.9555], ["Zr", 0.6119, 0.7003, 0.7685], ["O", 0.5055, 0.0169, 0.704], ["O", 0.949, 0.4529, 0.7926], ["O", 0.6262, 0.6215, 0.4596], ["O", 0.0796, 0.2685, 0.7266], ["Zr", 0.1676, 0.6595, 0.9075], ["Zr", 0.9497, 0.1338, 0.7056], ["Zr", 0.8985, 0.8561, 0.5373], ["O", 0.6816, 0.792, 0.7058], ["O", 0.968, 0.4888, 0.4974], ["O", 0.3057, 0.1942, 0.9214], ["O", 0.0021, 0.8185, 0.8084]]}, "structure_after_r2scan": {"lattice_angstrom": [[10.88, 0.0, 0.0], [0.0, 10.88, 0.0], [0.0, 0.0, 30.335]], "sites_fractional": [["Si", 0.0214, 0.0219, 0.4475], ["Si", 0.2236, 0.2335, 0.4543], ["Si", 0.0042, 0.5105, 0.4441], ["Si", 0.2242, 0.7275, 0.4457], ["Si", 0.5322, 0.0215, 0.4543], ["Si", 0.7208, 0.2392, 0.4428], ["Si", 0.5142, 0.5276, 0.449], ["Si", 0.7304, 0.7272, 0.4487], ["Si", 0.1226, 0.3684, 0.4046], ["Si", 0.375, 0.1245, 0.4115], ["Si", 0.1224, 0.8766, 0.4034], ["Si", 0.3734, 0.6282, 0.4031], ["Si", 0.6085, 0.3773, 0.4019], ["Si", 0.8722, 0.1261, 0.4049], ["Si", 0.6274, 0.8783, 0.4063], ["Si", 0.8677, 0.6244, 0.402], ["Si", 0.9976, 0.2479, 0.3586], ["Si", 0.2542, 0.0016, 0.3608], ["Si", 0.998, 0.7498, 0.3585], ["Si", 0.2488, 0.4976, 0.3594], ["Si", 0.4904, 0.2452, 0.3593], ["Si", 0.7514, 0.9987, 0.3592], ["Si", 0.5012, 0.754, 0.3594], ["Si", 0.7446, 0.4959, 0.3582], ["Si", 0.125, 0.125, 0.3138], ["Si", 0.375, 0.375, 0.3138], ["Si", 0.125, 0.625, 0.3138], ["Si", 0.375, 0.875, 0.3138], ["Si", 0.625, 0.125, 0.3138], ["Si", 0.875, 0.375, 0.3138], ["Si", 0.625, 0.625, 0.3138], ["Si", 0.875, 0.875, 0.3138], ["Si", 0.0, 0.0, 0.269], ["Si", 0.25, 0.25, 0.269], ["Si", 0.0, 0.5, 0.269], ["Si", 0.25, 0.75, 0.269], ["Si", 0.5, 0.0, 0.269], ["Si", 0.75, 0.25, 0.269], ["Si", 0.5, 0.5, 0.269], ["Si", 0.75, 0.75, 0.269], ["Si", 0.125, 0.375, 0.2242], ["Si", 0.375, 0.125, 0.2242], ["Si", 0.125, 0.875, 0.2242], ["Si", 0.375, 0.625, 0.2242], ["Si", 0.625, 0.375, 0.2242], ["Si", 0.875, 0.125, 0.2242], ["Si", 0.625, 0.875, 0.2242], ["Si", 0.875, 0.625, 0.2242], ["Si", 0.0, 0.25, 0.1793], ["Si", 0.25, 0.0, 0.1793], ["Si", 0.0, 0.75, 0.1793], ["Si", 0.25, 0.5, 0.1793], ["Si", 0.5, 0.25, 0.1793], ["Si", 0.75, 0.0, 0.1793], ["Si", 0.5, 0.75, 0.1793], ["Si", 0.75, 0.5, 0.1793], ["Si", 0.125, 0.125, 0.1345], ["Si", 0.375, 0.375, 0.1345], ["Si", 0.125, 0.625, 0.1345], ["Si", 0.375, 0.875, 0.1345], ["Si", 0.625, 0.125, 0.1345], ["Si", 0.875, 0.375, 0.1345], ["Si", 0.625, 0.625, 0.1345], ["Si", 0.875, 0.875, 0.1345], ["Si", 0.0027, 0.0004, 0.0908], ["Si", 0.2543, 0.2431, 0.0886], ["Si", 0.0045, 0.4997, 0.0907], ["Si", 0.2509, 0.7473, 0.0894], ["Si", 0.5032, 0.9991, 0.0861], ["Si", 0.7444, 0.2515, 0.0895], ["Si", 0.5009, 0.5022, 0.0891], ["Si", 0.7504, 0.748, 0.088], ["Si", 0.1238, 0.368, 0.0467], ["Si", 0.3789, 0.1254, 0.0385], ["Si", 0.1286, 0.8767, 0.046], ["Si", 0.379, 0.6274, 0.0426], ["Si", 0.6263, 0.3833, 0.0426], ["Si", 0.8729, 0.1232, 0.0481], ["Si", 0.6274, 0.8697, 0.0394], ["Si", 0.888, 0.6279, 0.0453], ["Si", 0.9748, 0.2642, 0.0036], ["Si", 0.2709, 0.9693, 0.9985], ["Si", 0.9896, 0.7753, 0.9994], ["Si", 0.2627, 0.4807, 0.0047], ["Si", 0.4837, 0.2817, 0.9964], ["Si", 0.7815, 0.9797, 0.0006], ["Si", 0.4824, 0.7634, 0.9926], ["Si", 0.7859, 0.4845, 0.0022], ["O", 0.6658, 0.2723, 0.6248], ["O", 0.0762, 0.6414, 0.7631], ["O", 0.6043, 0.7853, 0.8632], ["O", 0.0178, 0.7143, 0.5521], ["O", 0.1609, 0.3591, 0.8021], ["O", 0.4081, 0.3607, 0.5787], ["Zr", 0.5333, 0.4204, 0.8292], ["O", 0.5144, 0.6328, 0.7164], ["O", 0.5346, 0.0423, 0.892], ["Zr", 0.766, 0.1225, 0.5986], ["Zr", 0.6648, 0.9712, 0.7318], ["O", 0.9792, 0.9569, 0.4938], ["Zr", 0.4458, 0.6852, 0.8791], ["O", 0.7865, 0.7643, 0.4971], ["O", 0.3209, 0.5491, 0.8903], ["O", 0.2665, 0.4344, 0.7114], ["Zr", 0.4778, 0.2258, 0.6165], ["O", 0.9195, 0.9236, 0.6045], ["O", 0.2972, 0.6178, 0.57], ["O", 0.579, 0.5293, 0.8834], ["Zr", 0.3797, 0.9877, 0.7511], ["O", 0.8106, 0.2775, 0.8809], ["O", 0.367, 0.3806, 0.9806], ["Zr", 0.7584, 0.2114, 0.8113], ["O", 0.146, 0.3335, 0.639], ["O", 0.1255, 0.6324, 0.6456], ["O", 0.7423, 0.8754, 0.7923], ["O", 0.7042, 0.3853, 0.7984], ["O", 0.4331, 0.2842, 0.6777], ["Zr", 0.0806, 0.0442, 0.6129], ["O", 0.0527, 0.7289, 0.9539], ["O", 0.8525, 0.7541, 0.8708], ["O", 0.8806, 0.8731, 0.9856], ["O", 0.9583, 0.4664, 0.6996], ["O", 0.752, 0.0488, 0.856], ["Zr", 0.5933, 0.9527, 0.833], ["O", 0.3911, 0.7794, 0.6523], ["O", 0.5216, 0.8653, 0.7725], ["O", 0.4726, 0.3953, 0.7674], ["O", 0.8287, 0.2437, 0.7427], ["O", 0.6302, 0.1342, 0.4648], ["Zr", 0.9353, 0.6389, 0.8168], ["O", 0.8279, 0.2295, 0.5546], ["Zr", 0.0384, 0.4775, 0.6358], ["Zr", 0.1118, 0.4589, 0.7499], ["O", 0.561, 0.0763, 0.5901], ["O", 0.7524, 0.5633, 0.9582], ["O", 0.2482, 0.7427, 0.4979], ["Zr", 0.2471, 0.7411, 0.6172], ["O", 0.7738, 0.3362, 0.4788], ["Zr", 0.4786, 0.5444, 0.5615], ["O", 0.1162, 0.4539, 0.5681], ["Zr", 0.2171, 0.2956, 0.5692], ["O", 0.9155, 0.1524, 0.6387], ["Zr", 0.807, 0.4356, 0.7427], ["Zr", 0.9603, 0.3764, 0.8581], ["O", 0.5263, 0.5353, 0.6334], ["Zr", 0.1287, 0.1799, 0.7917], ["O", 0.6704, 0.4383, 0.6979], ["Zr", 0.4596, 0.4525, 0.709], ["O", 0.5555, 0.2528, 0.9504], ["O", 0.7586, 0.6502, 0.6417], ["Zr", 0.4011, 0.1531, 0.8655], ["O", 0.7793, 0.6153, 0.7726], ["Zr", 0.2433, 0.237, 0.6857], ["O", 0.8762, 0.3702, 0.9865], ["Zr", 0.2744, 0.3783, 0.9129], ["O", 0.2523, 0.2919, 0.5027], ["Zr", 0.1365, 0.6056, 0.5266], ["Zr", 0.8285, 0.826, 0.6573], ["Zr", 0.5629, 0.723, 0.6528], ["O", 0.5342, 0.7248, 0.5748], ["Zr", 0.122, 0.1137, 0.9129], ["O", 0.8343, 0.5237, 0.8643], ["O", 0.2992, 0.1658, 0.6192], ["O", 0.6597, 0.8736, 0.6259], ["O", 0.1944, 0.5177, 0.9578], ["O", 0.2795, 0.1457, 0.747], ["O", 0.183, 0.8993, 0.5991], ["O", 0.0057, 0.9988, 0.8836], ["O", 0.6673, 0.4747, 0.5617], ["O", 0.0264, 0.1895, 0.9619], ["O", 0.1981, 0.9947, 0.9531], ["Zr", 0.7085, 0.4673, 0.6314], ["O", 0.4974, 0.6143, 0.812], ["O", 0.2507, 0.8657, 0.7405], ["O", 0.3795, 0.3399, 0.8581], ["O", 0.0641, 0.5761, 0.8621], ["O", 0.212, 0.1193, 0.8467], ["O", 0.5184, 0.7104, 0.9436], ["O", 0.7475, 0.9711, 0.5496], ["O", 0.105, 0.3234, 0.8953], ["O", 0.5859, 0.2397, 0.8506], ["O", 0.8092, 0.0016, 0.6924], ["O", 0.0232, 0.0294, 0.7572], ["Zr", 0.8881, 0.9177, 0.8466], ["O", 0.8791, 0.4471, 0.6029], ["Zr", 0.0762, 0.8338, 0.7466], ["O", 0.4215, 0.0281, 0.8159], ["Zr", 0.7243, 0.6314, 0.8997], ["O", 0.9809, 0.8148, 0.6924], ["O", 0.3758, 0.8675, 0.9855], ["O", 0.5061, 0.9533, 0.5015], ["O", 0.0982, 0.1603, 0.565], ["O", 0.1217, 0.1249, 0.4618], ["Zr", 0.5798, 0.9085, 0.5608], ["Zr", 0.6775, 0.1655, 0.911], ["Zr", 0.8276, 0.4026, 0.5353], ["O", 0.9548, 0.2154, 0.8196], ["O", 0.4579, 0.5019, 0.498], ["O", 0.1185, 0.6116, 0.455], ["O", 0.1226, 0.0854, 0.6756], ["O", 0.2883, 0.7781, 0.8847], ["O", 0.6449, 0.093, 0.781], ["O", 0.7429, 0.0531, 0.9561], ["Zr", 0.6115, 0.7017, 0.7688], ["O", 0.5044, 0.0182, 0.7046], ["O", 0.9483, 0.4541, 0.7924], ["O", 0.6273, 0.6227, 0.4598], ["O", 0.08, 0.2698, 0.7273], ["Zr", 0.1658, 0.6596, 0.9081], ["Zr", 0.9498, 0.135, 0.7059], ["Zr", 0.8995, 0.8566, 0.5368], ["O", 0.6823, 0.7933, 0.7062], ["O", 0.971, 0.49, 0.4973], ["O", 0.3049, 0.195, 0.9214], ["O", 0.9993, 0.8189, 0.8074]]}, "definitions": "The barrier for holes is the channel's valence edge less the insulator's, and that for electrons is the insulator's conduction edge less the channel's. By our own rule, the glass's valence edge passes over one filled level for every 20 anions, which in oxides usually puts it 0.2 to 0.7 eV under the highest, and with nitrogen can put it further. Its conduction edge passes over up to as many empty levels that are spread over fewer than ten atoms.", "run_times": ["r²SCAN and HSE06 on the channel's crystal in our DFT code (8 atoms): 26 s on 16 vCPUs (Intel Xeon).", "melt, quench and vibrations of the glass with PET-MAD, 6 runs (99 atoms): 888 to 1,535 s each on 4 vCPUs (AMD EPYC, Intel Xeon).", "r²SCAN relaxation of the glass in our DFT code, 6 runs (99 atoms): 70 to 394 s each on 16 vCPUs (AMD EPYC, Intel Xeon).", "levels of the glass in our DFT code, once with HSE06 and twice with dielectric-dependent PBE0, 6 runs (99 atoms): 195 to 486 s each on 16 vCPUs (AMD EPYC, Intel Xeon).", "melt and quench of the insulator on the channel with PET-MAD, 10 runs (215 atoms): 505 to 852 s each on 16 vCPUs (AMD EPYC, Intel Xeon).", "r²SCAN relaxation of the stack in our DFT code, 10 runs (215 atoms): 92 to 251 s each on 16 vCPUs (AMD EPYC, Intel Xeon)."]}